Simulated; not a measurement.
{"formula": "AlSb", "space_group": "P6_3mc", "property": "Seebeck coefficient against doping and temperature", "of": {"carriers": "electrons"}, "method": {"name": "Boltzmann equation at a constant relaxation time, on r²SCAN's bands with spin–orbit coupling and without rVV10", "program": "The DFT code and BoltzTraP2 26.3.1", "known_error": "In our only tests with gaps over 1 eV in r²SCAN, on three oxides and TiCoSb, whose gaps reach 2.2 eV, it fell short of all 14 measured coefficients, typically by a third."}, "notes": ["BoltzTraP2 interpolated the bands from 390 k-points that symmetry leaves distinct, and misses further points near the edges by about 1 meV.", "Each mass is that of one parabolic band with as many electrons and the same conductivity or Seebeck coefficient.", "The values without an axis are for grains of all orientations side by side.", "While one sign of carrier conducts, the coefficient depends on how the relaxation time changes with energy, and not on its length. The second set of values has scattering in proportion to the density of states, which in doped crystals missed measurements by more, nearly always falling short, and sometimes had the wrong sign.", "The highest power factor is sought among the dopings of 10¹⁷ to 10²¹ per cm³ that give the coefficient the carriers' own sign, and leave the Fermi level within 0.5 eV of the gap.", "Doping only moves the Fermi level in the static crystal's bands, which is crude at 10²¹ per cm³. Phonon drag and polarons are left out, and whether the crystal can be so doped or so heated isn't calculated.", "The remaining notes are on the crystal's structure and ground state.", "The gap in r²SCAN+rVV10 is typically 20 to 30% too narrow, by our tests.", "With spin–orbit coupling a gap in r²SCAN+rVV10 is usually too narrow, so it needn't be nearer the real one than the gap without."], "caution": "Some of these results are doubtful; see the notes after them.", "structure": {"cell": {"a": 4.339, "c": 7.156}, "sites": [["Al", "2b", "1/3", "2/3", 0], ["Sb", "2b", "1/3", "2/3", 0.3736]], "relaxed_in": "r²SCAN+rVV10", "starting_structure": "a calculated one from the Materials Project"}, "values": {"net_doping_per_cm3": [1e+18, 1e+19, 1e+20, 1e+21], "seebeck_coefficient_microvolt_per_K": {"300 K": [-614, -416, -223, -63], "600 K": [-692, -493, -296, -113], "900 K": [-730, -536, -339, -149]}, "seebeck_coefficient_with_scattering_by_density_of_states_microvolt_per_K": {"300 K": [-568, -371, -185, -56], "600 K": [-660, -462, -268, -97], "900 K": [-670, -509, -312, -128]}, "seebeck_coefficient_by_axis_microvolt_per_K": {"a": {"300 K": [-619, -421, -228, -68], "600 K": [-698, -500, -303, -117], "900 K": [-736, -542, -344, -152]}, "c": {"300 K": [-602, -404, -208, -46], "600 K": [-671, -472, -275, -95], "900 K": [-710, -517, -320, -136]}}, "conductivity_over_relaxation_time_1e18_per_ohm_m_s": {"300 K": [0.093, 0.93, 9.2, 84], "600 K": [0.087, 0.87, 8.7, 81], "900 K": [0.084, 0.83, 8.3, 79]}, "conductivity_over_relaxation_time_by_axis_1e18_per_ohm_m_s": {"a": {"300 K": [0.1, 1.0, 10, 100], "600 K": [0.1, 1.0, 10, 98], "900 K": [0.098, 0.98, 9.8, 95]}, "c": {"300 K": [0.076, 0.76, 7.4, 52], "600 K": [0.062, 0.62, 6.0, 48], "900 K": [0.054, 0.53, 5.2, 45]}}, "undoped_seebeck_coefficient_microvolt_per_K": {"900 K": -284}, "undoped_seebeck_coefficient_with_scattering_by_density_of_states_microvolt_per_K": {"900 K": 474}, "undoped_seebeck_coefficient_by_axis_microvolt_per_K": {"a": {"900 K": -319}, "c": {"900 K": -168}}, "undoped_conductivity_over_relaxation_time_1e18_per_ohm_m_s": {"900 K": 0.0083}, "undoped_conductivity_over_relaxation_time_by_axis_1e18_per_ohm_m_s": {"a": {"900 K": 0.0096}, "c": {"900 K": 0.0059}}, "undoped_carriers_of_each_sign_per_cm3": {"900 K": 6.2e+16}, "fermi_level_above_the_conduction_band_bottom_eV": {"300 K": [-0.12, -0.06, 0.01, 0.14], "600 K": [-0.29, -0.17, -0.05, 0.13], "900 K": [-0.48, -0.31, -0.12, 0.11]}, "conductivity_mass_in_electron_masses": {"300 K": [0.3, 0.3, 0.31, 0.34], "600 K": [0.32, 0.32, 0.33, 0.35], "900 K": [0.34, 0.34, 0.34, 0.36]}, "seebeck_mass_in_electron_masses": {"300 K": [2.5, 2.5, 2.5, 2.2], "600 K": [2.3, 2.3, 2.3, 2.1], "900 K": [2.2, 2.2, 2.1, 2.0]}, "highest_power_factor_over_relaxation_time_1e10_W_per_m_K2_s": {"300 K": 52, "600 K": 110, "900 K": 180}, "doping_at_that_power_factor_per_cm3": {"300 K": 3e+20, "600 K": 5e+20, "900 K": 8e+20}, "seebeck_coefficient_at_that_power_factor_microvolt_per_K": {"300 K": -152, "600 K": -161, "900 K": -164}, "gap_of_these_bands_eV": 1.21}, "ground_state": {"method": "r²SCAN+rVV10", "program": "dft", "energy_above_hull_meV_per_atom": 7, "magnetic_order": "none"}, "notes_on_the_results": {"notes": ["The bands have a gap of 1.21 eV, against a gap of 1.43 eV without spin–orbit coupling.", "Within 0.3 eV of their bottom, the conduction bands have minima at M (3 valleys), at Γ (one valley), at a point near k = (0.43, 0, 0.35) (12 valleys, in one spin–orbit branch), at a point near k = (0.44, 0, 0.37) (6 valleys, in one spin–orbit branch, 0.01 eV higher) and further off at other points. Here k is in the reciprocal axes of the conventional cell. Valleys with a barrier of under 15 meV between them count as one. Where the coupling parts the spins, a valley that is named for a point may lie beside it.", "At 900 K and light doping, the undoped crystal's own electrons and holes shrink the second set's values, which then hang on the gap.", "The undoped values hang on the gap, and the coefficient above all on the assumption that electrons and holes have the same relaxation time. At 900 K the two sets disagree even in its sign, so the bands alone don't settle it. At 900 K they hold only for a perfect crystal, since a real one's defects can outnumber so few carriers. At 300 and 600 K the gap is too wide for the sums to give them.", "The remaining notes are on the crystal's structure and ground state.", "The crystal lies 7 meV per atom above another structure of this formula, a measured one (COD 9008832) in space group F-43m."]}, "run_times": {"this_property": ["r²SCAN single point, 2 runs (4 atoms): 5 s (108 k-points) and 6 s (486 k-points) on 4 vCPUs (AMD EPYC).", "r²SCAN single point with band energies, 2 runs (4 atoms, 108 k-points): 5 s (bands at 23 k-points) and 8 s (bands at 64 k-points) on 4 vCPUs (AMD EPYC).", "r²SCAN+SOC single point with band energies, 2 runs (4 atoms, 108 k-points): 10 s (bands at 9 k-points) and 14 s (bands at 48 k-points) on 4 vCPUs (AMD EPYC).", "r²SCAN+SOC single point with band energies, 2 runs (4 atoms, 108 k-points): 10 s (bands at 149 k-points) and 12 s (bands at 216 k-points) on 16 vCPUs (AMD EPYC).", "BoltzTraP2, band interpolation and Boltzmann transport (4 atoms, 12 bands, 390 irreducible k-points): 44 s on 4 vCPUs (AMD EPYC).", "BoltzTraP2, band interpolation and search for valleys (4 atoms, 12 bands, 390 irreducible k-points): 36 s on 4 vCPUs (AMD EPYC).", "Together these used 14 vCPU-minutes."]}}